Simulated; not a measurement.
{"formula": "C18H36N8O8S2", "space_group": "P-1", "property": "Bader charges", "method": {"name": "r²SCAN+rVV10, with Bader's analysis of the density", "program": "our DFT code", "known_error": "In our tests on over 100 crystals, our DFT code's and VASP's mean charges of an element differed by 0.01 e in the median, and by about 0.3 e at most, in perchlorates, where our DFT code's match a calculation with all the electrons."}, "notes": ["Sites are numbered by element in the order of the structure's list, and are given only where an element's atoms differ by 0.05 e or more.", "A Bader charge is not an oxidation state: in a salt it's usually smaller, and in an alloy it also counts how the atoms share the space.", "Our own script averages the atoms' charges, and gives any maximum of the density on a bond between two like atoms of a non-metal or metalloid to those atoms.", "The remaining notes are on the crystal's structure and ground state.", "The gap in r²SCAN+rVV10 is typically 20 to 30% too narrow, by our tests."], "values": {"mean_charges_e": {"C": 0.67, "H": 0.25, "O": -1.27, "N": -1.34, "S": -0.04}, "charges_of_unlike_sites_e": {"C1": -0.02, "C2": 0.04, "C3": 0.82, "C4": 0.04, "C5": 0.02, "C6": 1.68, "C7": 1.81, "C8": 1.68, "C9": 0.0, "H1": 0.65, "H2": 0.65, "H3": 0.02, "H4": 0.53, "H5": -0.01, "H6": 0.01, "H7": 0.0, "H8": 0.51, "H9": 0.06, "H10": 0.48, "H11": -0.01, "H12": 0.01, "H13": 0.51, "H14": 0.01, "H15": 0.54, "H16": 0.04, "H17": 0.53, "H18": 0.49, "H19": 0.04}, "mean_basin_volumes_Å3": {"C": 6.9, "H": 4.6, "O": 16.7, "N": 15.3, "S": 28.4}}, "structure": {"cell": {"a": 5.275, "b": 10.332, "c": 11.717, "alpha": 73.23, "beta": 87.79, "gamma": 88.4}, "sites": [["C", "2i", 0.0232, 0.748, 0.0717], ["C", "2i", 0.0699, 0.5961, 0.1115], ["C", "2i", 0.0969, 0.737, 0.4026], ["C", "2i", 0.129, 0.626, 0.7653], ["C", "2i", 0.161, 0.4738, 0.818], ["C", "2i", 0.2272, 0.8305, 0.9917], ["C", "2i", 0.298, 0.9391, 0.2607], ["C", "2i", 0.346, 0.8342, 0.6269], ["C", "2i", 0.3642, 0.6858, 0.6919], ["H", "1a", 0, 0, 0], ["H", "1f", 0.5, 0, 0.5], ["H", "2i", -0.0024, 0.786, 0.1497], ["H", "2i", -0.0189, 0.9363, 0.3626], ["H", "2i", 0.0361, 0.3519, 0.2914], ["H", "2i", 0.113, 0.5597, 0.034], ["H", "2i", 0.0937, 0.6738, 0.8367], ["H", "2i", 0.1097, 0.1144, 0.2475], ["H", "2i", 0.1563, 0.2277, 0.9749], ["H", "2i", 0.1436, 0.3905, 0.4849], ["H", "2i", 0.2052, 0.4296, 0.7447], ["H", "2i", 0.237, 0.5728, 0.1666], ["H", "2i", 0.236, 0.2206, 0.5126], ["H", "2i", 0.3261, 0.4518, 0.8752], ["H", "2i", 0.3881, 0.1261, 0.1518], ["H", "2i", 0.4137, 0.6319, 0.626], ["H", "2i", 0.3914, 0.0696, 0.8436], ["H", "2i", 0.5041, 0.7735, 0.2586], ["H", "2i", 0.4728, 0.3277, 0.25], ["O", "2i", 0.1777, 0.9077, 0.6534], ["O", "2i", 0.1939, 0.9612, 0.9615], ["O", "2i", 0.4136, 0.7765, 0.9562], ["O", "2i", 0.4834, 0.1208, 0.4564], ["N", "2i", 0.1069, 0.2914, 0.5254], ["N", "2i", 0.1199, 0.8726, 0.3439], ["N", "2i", 0.264, 0.0709, 0.2173], ["N", "2i", 0.4922, 0.8761, 0.2246], ["S", "2i", 0.303, 0.6141, 0.3892]], "relaxed_in": "r²SCAN+rVV10", "starting_structure": "a measured one from the Crystallography Open Database"}, "ground_state": {"method": "r²SCAN+rVV10", "program": "our DFT code", "energy_above_hull_meV_per_atom": 99, "magnetic_order": "none"}, "notes_on_the_results": {"notes": ["The remaining notes are on the crystal's structure and ground state.", "Its volume ends 7% smaller than in the measured structure from which it began. The calculation leaves out thermal and zero-point expansion."]}, "run_times": {"this_property": ["Our DFT code, r²SCAN+rVV10 single point with Bader charges (72 atoms, 72 k-points): 47 s on 16 vCPUs (AMD EPYC)."]}}